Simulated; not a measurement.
{"step": "CHCHO* → C2H2* + O*", "face": "Ir(100)", "about": "Part of a network of reactions for the thermal atomic layer deposition of Ir on itself. The slab was cut from the crystal at rev-vdW-DF2's lattice (a = 3.859 Å), and is 7.7 Å thick, with its lowest 60% of atoms held. In rev-vdW-DF2 its surface energy is 22% above that of the lowest face that was tried, (111). In rev-vdW-DF2's tests of this slab with Cl, CO and an adatom, a finer k-mesh than the energies' moved an energy of adsorption by up to 0.009 eV (0.5%), a wider cell (where the site was the same) by 0.02 eV (0.9%), and more held layers by 0.06 eV (3.3%), where the percentages are of those energies' mean size. This face is as it was cut. A real clean Ir(100) takes on a denser, nearly hexagonal top layer, which many adsorbates undo, and which wasn't calculated.", "method": "Plane-wave PAW DFT in our DFT code. rev-vdW-DF2 made the structures and vibrations, from starts that learned potentials proposed, and r²SCAN+rVV10, optB88-vdW and RPBE are single points on those structures. optB88-vdW is close kin to rev-vdW-DF2, so their agreement shows little, and RPBE has no dispersion, so it binds large fragments too weakly. A star marks what is adsorbed. Each fragment is alone in its cell on a clean face, where a film that grows is crowded and rough. Energies are electronic, with no zero-point energy unless they say so. The slab is Ir80, with its lowest 48 atoms held, in a cell of 1.19 nm² by 25 Å, with a dipole correction. Its k-mesh is 2×2 shifted for structures and 3×3 shifted for energies, which are extrapolated from a Gaussian smearing of 0.2 eV. Each energy had a search for lower electronic states. rev-vdW-DF2's also tested for a magnet, and the other methods have spin only where it found one. Wavenumbers are with the slab held still, so by the reduced mass the stretch of a bond to one of its atoms is too low, by up to about half where that atom is much the lighter. Reactants and products are each at their lowest found, and apart, from runs that aren't among those timed here. Atoms count as bonded within 1.22 times the sum of their covalent radii plus 0.1 Å, and hollows of different stacking aren't told apart.", "search": "The learned potential PET-MAD began 18 scans and 40 guesses with the bonds half made, and refined the lowest, which it also tried at 24 other places. Another learned potential climbed from 32 copies of the lowest tops. DFT tried 1 of the lowest paths, and a lower one may exist. Moves between sites and conformers are taken to be faster than the step. One calculator jumped between all these structures, which is the likely cause of any warning on its trajectory's energy.", "known_errors": ["Against 15 barriers of small molecules on Ru, Rh, Ir and NiAl, derived from measurements (three are those of functionals that match molecular beams, one of them RPBE), the mean absolute error was 0.41 eV (46% of the mean size) in rev-vdW-DF2, 0.50 (55%) in r²SCAN+rVV10, 0.35 (39%) in optB88-vdW and 0.16 (18%) in RPBE. On average rev-vdW-DF2 put the 7 from the gas 0.56 eV (77%) too low, the 5 splittings on the surface 0.29 eV (31%) too low and the 3 recombinations 0.28 eV (22%) too high. In rev-vdW-DF2, 29 differences between them of over 0.2 eV (0.87 on average) were 58% off, and 86% had the right sign. So rev-vdW-DF2 missed our pass mark (0.2 eV and 25%, with differences under 50% off and 85% right in sign). RPBE met it. Trends between faces are barely tested. No measured case had a halogen, a precursor or a large ligand, or was on Mo or a silicide.", "A random 162 steps were searched again on PET-MAD alone, about three times as hard and from another seed. In rev-vdW-DF2 its top was over 0.1 eV lower (about 14% of a typical barrier) in 24, and that much higher in 11. Only 10 of the lower ones were converged saddles that lead to the products, and those were at most 0.5 eV lower.", "As a test of the program alone, VASP made r²SCAN+rVV10 single points on the same structures for 1099 steps of smaller fragments without spin. Its barriers differed from our DFT code's by a mean 0.004 eV (0.6% of their mean size), and by at most 0.03."], "outcome": "The top is a saddle that was converged on DFT's forces, with a negative curvature along its mode. DFT relaxations from its two sides gave the structures before and after it. Those could stop at 0.05 eV/Å, so either may be a shelf and no true minimum.", "top_above_the_reactants_eV": {"rev-vdW-DF2": 0.9, "r²SCAN+rVV10": 0.98, "optB88-vdW": 0.92, "RPBE": 0.91, "range": "0.08 eV, 9% of their mean size (0.08 eV without RPBE)"}, "reaction_energy_eV": {"rev-vdW-DF2": -0.42, "r²SCAN+rVV10": -0.38, "optB88-vdW": -0.41, "RPBE": -0.44, "range": "0.06 eV, 15% of their mean size (0.04 eV without RPBE)", "signs": "agree"}, "rates": {"about": "By transition-state theory, at kT/h over the highest in free energy of the top and the two sides, with no tunnelling, diffusion or count of equivalent paths. Where two fragments meet, a constant is per site, and is to be multiplied by both coverages. The adsorbate's atoms vibrate harmonically on a rigid slab, with imaginary modes and those under 50 cm⁻¹ raised to that, which understates the entropy of what is loosely bound.", "°C": [200, 300, 400], "forward": {"rev-vdW-DF2_zero_point_change_to_the_top_eV": -0.07, "rev-vdW-DF2_prefactor_over_the_top_at_300_°C_per_s": "6.1e+12", "log10_rate_constant_per_s": {"rev-vdW-DF2": [3.9, 5.5, 6.6], "r²SCAN+rVV10": [3.0, 4.8, 6.0], "optB88-vdW": [3.7, 5.4, 6.5], "RPBE": [3.8, 5.4, 6.5], "range": [0.9, 0.7, 0.6], "range_without_RPBE": [0.9, 0.7, 0.6]}}, "backward": {"rev-vdW-DF2_zero_point_change_to_the_top_eV": 0.0, "rev-vdW-DF2_prefactor_over_the_top_at_300_°C_per_s": "5.2e+12", "log10_rate_constant_per_s": {"rev-vdW-DF2": [-1.4, 1.1, 2.9], "r²SCAN+rVV10": [-1.8, 0.8, 2.6], "optB88-vdW": [-1.4, 1.1, 2.8], "RPBE": [-1.7, 0.8, 2.6], "range": [0.4, 0.3, 0.3], "range_without_RPBE": [0.4, 0.3, 0.3]}}}, "in_rev-vdW-DF2": {"apart": {"CHCHO*": "C to 2 Ir; C to 1 Ir; O to 2 Ir", "C2H2*": "C to 2 Ir (×2)", "O*": "O to 2 Ir"}, "along_the_path": {"before": {"eV_against_the_top_on_the_structures_mesh": -0.91, "parting_C3–O5_Å": 1.36, "bonded": "C to 2 Ir; C to 1 Ir; O to 2 Ir"}, "top": {"eV_against_the_top_on_the_structures_mesh": 0.0, "parting_C3–O5_Å": 1.91, "bonded": "C to 2 Ir (×2); O to 2 Ir"}, "after": {"eV_against_the_top_on_the_structures_mesh": -1.0, "parting_C3–O5_Å": 3.57, "bonded": "C to 2 Ir (×2); O to 2 Ir"}}, "at_the_top": {"bonds_to_the_slab_Å": {"C1–Ir(s)": [2.04, 2.13], "C3–Ir(s)": [2.16, 2.18], "O5–Ir(s)": [1.95, 2.04]}, "own_bonds_Å": {"C1–H2": 1.1, "C1–C3": 1.42, "C3–H4": 1.09}, "bader_charge_e": -0.86, "bader_charges_e": {"C1": -0.23, "H2": 0.08, "C3": -0.11, "H4": 0.1, "O5": -0.71}, "work_function_eV": {"clean": 5.81, "with_it": 5.47}, "d_band_centre_of_the_bonded_atoms_when_clean_eV": -2.02, "largest_move_of_a_slab_atom_Å": 0.17, "wavenumbers_cm-1": "409i 185 328 371 390 478 485 596 770 896 999 1118 1156 3007 3068", "structure_Å": "C1 0.00 0.00 1.60; H2 -0.11 -0.66 2.47; C3 0.95 1.05 1.69; H4 1.52 1.26 2.60; O5 -0.08 2.65 1.48; Ir(s) -1.34 -0.24 0.08; Ir(s) 1.48 -0.32 0.10; Ir(s) 1.46 2.52 0.16; Ir(s) -1.44 2.53 0.09"}}, "run_times": ["a search for a fragment's poses with the learned potential PET-MAD (85 atoms): 655 s on 16 vCPUs (AMD EPYC).", "a search for a step's saddles with the learned potential PET-MAD (85 atoms): 379 s on 16 vCPUs (AMD EPYC).", "rev-vdW-DF2 search for a saddle and its ends in our DFT code, with the learned potential PET-MAD choosing the steps (85 atoms): 642 s on 16 vCPUs (AMD EPYC).", "rev-vdW-DF2 relaxation of a slab in our DFT code (80 atoms): 58 s on 16 vCPUs (Intel Xeon).", "rev-vdW-DF2 single point on a slab in our DFT code, with a search for lower electronic states, 3 runs (80 to 85 atoms): 29 to 869 s each on 16 vCPUs (AMD EPYC, Intel Xeon).", "r²SCAN+rVV10 single point on a slab in our DFT code, with a search for lower electronic states, 2 runs (80 to 85 atoms): 193 to 290 s each on 16 vCPUs (AMD EPYC).", "optB88-vdW single point on a slab in our DFT code, with a search for lower electronic states, 2 runs (80 to 85 atoms): 49 to 149 s each on 16 vCPUs (AMD EPYC).", "RPBE single point on a slab in our DFT code, with a search for lower electronic states, 2 runs (80 to 85 atoms): 56 to 75 s each on 16 vCPUs (AMD EPYC, Intel Xeon).", "searches for saddles and their ends with a learned potential, and not DFT (85 atoms): 16 s on one shared H100.", "rev-vdW-DF2 force constants of an adsorbate by finite differences in our DFT code (85 atoms): 627 s on 16 vCPUs (AMD EPYC)."]}